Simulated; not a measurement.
{"material": "Pm-3m FeCo(110) on P6₃/mmc CrSb(10-10)", "family": "joints between two conductors", "design": {"substrate": "CrSb", "film": "FeCo", "fit": 1}, "method": "One abrupt interface between two stoichiometric slabs in vacuum, at 0 K, with the film strained to the substrate. Indices are on the axes of each space group's standard setting. Each crystal was relaxed beforehand in r²SCAN+rVV10 in VASP. The learned potential PET-MAD ranked its faces and endings, and with D3 chose the arrangement, and but for magnetic metals and some other magnets set the film's thinning and inner displacements and each slab's far face, which DFT holds as they are. r²SCAN+rVV10 in our DFT code (PAW, 480 eV, dipole correction) relaxed up to 6 Å on each side of the interface, and the same atoms of each slab alone, for up to three pairs of endings. The values are those of the pair with the highest work of separation less the cost of its two cuts, which is the potential's less what the bare slabs gain in DFT.", "check_against_measurements": {"summary": "The works were compared with published values for 30 pairs. The 6 pairs of solid elements, whose values rest on estimated surface energies, were 0.27 J/m² off (root mean square), but the 24 of a metal on a carbide, nitride or boride, mostly measured as liquid drops and then raised by 28% (the median by which the solid metals' calculated surface energies exceed their liquids' measured surface tensions), were 1.3 J/m² too high on average, and their differences hardly beat predicting none (1.15 against 1.26 J/m²). The work functions of 41 faces, nearly all of elements, were 0.31 eV off, and 0.11 eV too low on average. Works between other compounds, and the distance, are unchecked. About a fifth of the library was added after this comparison: most of its magnets, ordered alloys and semimetals, every crystal of over 24 atoms, and those with Pr, Nd or a noble gas.", "properties": {"work of separation": {"bar": "missed, with an error in a change of 1.18 J/m², against a bar of 0.45 and 1.44 for predicting no change", "least_change_taken_as_resolved": "1.45 J/m²"}, "contact potential": {"bar": "missed, with an error in a change of 0.41 eV, against a bar of 0.30 and 0.82 for predicting no change", "least_change_taken_as_resolved": "0.45 eV"}}}, "warnings": ["r²SCAN often makes a magnetic metal's moments too large, as it may CrSb's.", "Only one relative direction of the two magnets' spins was tried.", "Nothing tests how far the two crystals would react in time, or whether this interface could be grown. Other faces, endings or oxygen contents can give very different values."], "substrate": {"formula": "CrSb", "space_group": "P6_3/mmc", "lattice_lengths_A": [4.161, 4.161, 5.501], "face": "(10-10)", "cells_in_the_ending": 1, "outer_planes_before_relaxing": "Sb, Cr₂ at 1.2 Å, Sb at 2.4 Å", "on_the_relaxed_bare_face": "each element's outermost atom lies at a depth of 0.0 Å for Sb and 1.2 Å for Cr", "space_group_note": "The group is that without the spins. The cell was relaxed in a magnetic order of lower symmetry.", "bare_work_function_eV": 5.01}, "film": {"formula": "FeCo", "space_group": "Pm-3m", "lattice_lengths_A": [2.828, 2.828, 2.828], "face": "(110)", "cells_in_the_ending": 1, "outer_planes_before_relaxing": "FeCo, FeCo at 2.0 Å", "on_the_relaxed_bare_face": "each element's outermost atom lies at a depth of 0.0 Å for Fe and 0.1 Å for Co", "note": "The lattice lengths are the unstrained crystal's, and the bare levels the strained film's.", "bare_work_function_eV": 4.99}, "fit": "2 cells of FeCo(110) on 1 of CrSb(10-10), with [1-10] along [1-210], in 22.9 Å² and 40 atoms; the film is strained by +4.0% and −2.7% in the plane and −0.7% along its normal", "values": {"work_of_separation_J_per_m2": 2.74, "shortest_distance_across_A": 2.5, "contact_potential_eV": -0.02}, "standard_errors": {}, "definitions": {"work_of_separation_J_per_m2": "The energy to part the interface into two relaxed slabs, with the film still strained.", "shortest_distance_across_A": "The shortest distance between an atom of the substrate and one of the film.", "contact_potential_eV": "The film's work function less the substrate's, on the bare faces that join."}, "search": ["the learned potential PET-MAD, with D3's dispersion, relaxed 32 placings, and has a work of separation of 2.71 J/m² for this one", "CrSb ends, before relaxing and in one cell of its face, in Sb, Cr₂ at 1.2 Å, Sb at 2.4 Å", "FeCo ends, before relaxing and in one cell of its face, in FeCo, FeCo at 2.0 Å", "the potential has no spin, and was given V in place of Cr, Cr in place of Fe and Ni in place of Co", "in the search, magnetic CrSb kept its bulk's structure throughout", "in the search, ferromagnetic FeCo kept its bulk's structure throughout"], "other_endings": [], "bonding": "shortest distance across 2.50 Å (Co–Sb, the film's atom first); contacts within 1.17 times their covalent radii and 0.7 Å of both atoms' shortest: Co–Sb 8.7 per nm² at 2.50–2.52 Å, Fe–Sb 8.7 per nm² at 2.76–2.85 Å, Fe–Cr 17.5 per nm² at 2.90–3.05 Å", "magnetism": ["bulk CrSb is antiferromagnetic, with 3.4 µB on Cr, which came lowest from 6 collinear starts in VASP's r²SCAN before it was relaxed, by 107 meV for each magnetic atom; longer and non-collinear orders weren't tried, and the real crystal's may differ", "in our DFT code's spheres, which differ from VASP's, its magnetic atoms nearest the interface have 3.1 µB on Cr, against 3.4 µB on Cr at the bare face; inside the slab they have 3.2 µB on Cr", "CrSb's cells are counted as magnetic ones, and its slab's moments needn't cancel", "with spins started as in the bulk, the joined cell has 56.9 µB, and its parts 57.3"], "moments_of_the_structures_atoms_bohr_magnetons": [-0.0, 3.42, -3.42, 0.0, 0.0, 3.21, -3.21, 0.0, 0.0, 3.17, -3.17, -0.0, 0.01, 3.07, -3.12, 0.0, 3.12, 1.98, 3.05, 1.94, 3.07, 1.94, 3.08, 1.95, 3.06, 1.95, 3.03, 1.8, 3.12, 1.98, 3.05, 1.94, 3.07, 1.94, 3.09, 1.94, 3.01, 1.94, 3.13, 1.8], "structure": {"cell_A": [[4.161, 0.0, 0.0], [0.0, 5.501, 0.0], [0.0, 0.0, 38.4]], "symbols": "Sb Cr Cr Sb Sb Cr Cr Sb Sb Cr Cr Sb Sb Cr Cr Sb Fe Co Fe Co Fe Co Fe Co Fe Co Fe Co Fe Co Fe Co Fe Co Fe Co Fe Co Fe Co", "substrate_atoms": 16, "positions_from_the_learned_potential_A": [[0.0, 1.38, 6.68], [2.08, 0.0, 7.88], [2.08, 2.75, 7.88], [4.16, 4.13, 9.08], [2.08, 1.38, 10.28], [4.16, 0.0, 11.48], [4.16, 2.75, 11.48], [2.08, 4.13, 12.69], [0.0, 1.38, 13.89], [2.08, 0.0, 15.09], [2.08, 2.75, 15.09], [4.16, 4.13, 16.29], [2.08, 1.38, 17.49], [0.0, 0.0, 18.69], [0.0, 2.75, 18.69], [2.08, 4.13, 19.89], [1.98, 4.12, 31.72], [4.06, 5.5, 31.72], [4.06, 4.12, 29.74], [1.98, 5.5, 29.74], [1.98, 4.12, 27.75], [4.06, 5.5, 27.75], [4.06, 4.12, 25.76], [1.98, 5.5, 25.76], [1.98, 4.12, 23.78], [4.06, 5.5, 23.78], [4.06, 4.12, 21.79], [1.98, 5.5, 21.79], [1.98, 1.37, 31.72], [4.06, 2.75, 31.72], [4.06, 1.37, 29.74], [1.98, 2.75, 29.74], [1.98, 1.37, 27.75], [4.06, 2.75, 27.75], [4.06, 1.37, 25.76], [1.98, 2.75, 25.76], [1.98, 1.37, 23.78], [4.06, 2.75, 23.78], [4.06, 1.37, 21.79], [1.98, 2.75, 21.79]], "relaxed_positions_A": [[0.0, 1.38, 6.68], [2.08, 0.0, 7.88], [2.08, 2.75, 7.88], [4.16, 4.13, 9.08], [2.08, 1.38, 10.28], [4.16, 0.0, 11.48], [4.16, 2.75, 11.48], [2.08, 4.13, 12.69], [0.0, 1.38, 13.89], [2.08, -0.01, 15.07], [2.08, 2.75, 15.08], [4.16, 4.13, 16.3], [2.08, 1.37, 17.45], [-0.0, 0.08, 18.73], [-0.0, 2.64, 18.73], [2.07, 4.11, 19.51], [1.99, 4.11, 31.44], [4.07, 5.49, 31.44], [4.07, 4.11, 29.46], [1.99, 5.49, 29.46], [1.99, 4.11, 27.47], [4.07, 5.49, 27.47], [4.07, 4.11, 25.45], [1.99, 5.48, 25.49], [1.99, 4.11, 23.47], [4.07, 5.49, 23.46], [4.1, 4.1, 21.4], [2.0, 5.52, 21.57], [1.99, 1.36, 31.44], [4.07, 2.74, 31.44], [4.07, 1.36, 29.46], [1.99, 2.74, 29.46], [1.99, 1.36, 27.47], [4.07, 2.74, 27.47], [4.07, 1.36, 25.46], [1.99, 2.74, 25.49], [1.99, 1.36, 23.5], [4.07, 2.73, 23.45], [4.08, 1.37, 21.34], [2.0, 2.7, 21.6]], "largest_force_eV_per_A": 0.042}, "run_times": ["structure search with the learned potential PET-MAD and D3 (40 atoms): 59 s on 16 vCPUs (AMD EPYC).", "r²SCAN+rVV10 relaxation of a slab in our DFT code, 3 runs (16 to 40 atoms): 64 to 824 s each on 16 vCPUs (AMD EPYC, Intel Xeon).", "r²SCAN+rVV10 single point of a slab in our DFT code, 3 runs (16 to 40 atoms): 23 to 329 s each on 16 vCPUs (AMD EPYC, Intel Xeon)."]}